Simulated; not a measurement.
{"formula": "La3SbSe2", "space_group": "P-3m1", "property": "Mössbauer parameters", "of": {"nucleus": "121Sb"}, "method": {"name": "r²SCAN+rVV10", "program": "dft", "known_error": "In our tests its isomer shifts missed 16 measured ones by 0.5 mm/s on average, and its quadrupole couplings missed 83 measured ones of various elements, three of them Sb's, by 10% in the median."}, "notes": ["The parameters are for atoms at rest. Velocities are for the γ ray of 37.13 keV. The coupling is eQVzz, for the ground level's tabulated quadrupole moment Q of −543 mb (Stone, IAEA, INDC(NDS)-0833, 2021).", "The isomer shift is against InSb, from the density at the nucleus by a straight line that is fitted to the measured shifts of 16 sites. In our tests that line put InSb itself at +0.47 mm/s, and not at zero. How well it ranks similar crystals hasn't been tested.", "Spin–orbit coupling is left out, which can move the gradients at and beside Sb. In our tests it moved some heavy elements' by next to nothing, and Bi's in Bi₂Se₃ by over half."], "values": {"sites": {"Sb": {"isomer_shift_mm_per_s": 1.17, "quadrupole_coupling_mm_per_s": -0.67, "Vzz_1e21_V_per_m2": 1.53, "asymmetry": 0, "Vzz_axis": "along c"}}}, "structure": {"cell": {"a": 4.418, "c": 10.741}, "sites": [["La", "1a", 0, 0, 0], ["La", "2d", "1/3", "2/3", 0.3215], ["Sb", "1b", 0, 0, 0.5], ["Se", "2d", "1/3", "2/3", 0.841]], "relaxed_in": "r²SCAN+rVV10", "starting_structure": "a calculated one from the Open Quantum Materials Database"}, "ground_state": {"method": "r²SCAN+rVV10", "program": "dft", "energy_above_hull_meV_per_atom": 8, "magnetic_order": "none"}, "notes_on_the_results": {"notes": ["By Löwdin's projections, Sb's valence shell holds 1.51 s and 3.86 p electrons, of which the p orbital along the axis of Vzz holds 1.29 electrons, and the two across it 1.29 each on average. These counts move charge from anions to cations, so they compare only between sites with like neighbours, and to about 0.03 electron. In our tests an imbalance of under 0.2 electron followed the gradient poorly. In a few test crystals an s electron was worth about −19 mm/s of shift, and a p electron +1."]}, "run_times": {"this_property": ["r²SCAN+rVV10 single point with electric field gradients, 2 runs (6 atoms): 10 s (1,125 k-points) and 19 s (2,888 k-points) on 16 vCPUs (AMD EPYC).", "r²SCAN+rVV10 single point (6 atoms, 605 k-points): 28 s on 4 vCPUs (AMD EPYC).", "Together these used 9.6 vCPU-minutes."]}}